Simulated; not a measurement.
{"property": "how strain changes a hop's barrier", "host": "silicon", "formula": "Si", "defect": "an interstitial Pd", "symbol": "Pd_i", "method": "Plane-wave PAW DFT, in a supercell of 256 sites with one k-point away from Γ, Gaussian smearing of 0.01 eV and no symmetry, at 0 K and without vibrations, dispersion or spin–orbit coupling. The starts are the lowest form and the highest saddle of the lowest path for long-range travel that a search with elastic bands had found in r²SCAN, without strain and with an older build. r²SCAN relaxed the atoms to 0.005 eV/Å without strain, and to 0.01 at each strain of the series. The saddle, to twice those forces, came from a minimum-mode search that tested its curvature and order once but not its ends, and was mostly followed by relaxations across that mode and our own Newton steps along it. HSE06 and PBEsol each moved the atoms again, without strain. Each method has its own lattice and elastic constants, and its cutoff's middle is 450 eV in r²SCAN, 390 eV in HSE06 and 390 eV in PBEsol. Each relaxed cell was searched for lower electronic states. A strained one starts from the unstrained structure and magnetic order, so another form may come lower under strain. Dipoles come from the stress less the perfect supercell's, averaged over the defect's own symmetry.", "known_error": "This kind missed its check against measurements. The main methods missed five measured migration volumes, all small, by 93% of their mean size on average. Only one was in a host with a gap, germanium, where r²SCAN has the right sign but over twice the size. No saddle's anisotropy was checked. A migration volume can depend on the supercell's size, mostly in oxides and Ge. In r²SCAN a larger supercell changed 13 of 77 migration volumes by over 10% and 0.5 Å³, with a median of 19% among those. Ten of them were among the 32 in oxides, and two among the five in Ge.", "definitions": "Strain and stress are positive in tension. The conventional cell's a lies along x and its b in the plane of x and y, and tensors are listed as xx, yy, zz, yz, xz and xy. The elastic dipole is minus the formation energy's slope in the strain, with the atoms' chemical potentials fixed. The relaxation volume is that energy's slope in the pressure, where 1 Å³ is 6.24 meV/GPa. It's the crystal's change of volume at a fixed number of sites. An atom's listed neighbours are only its nearest, and may leave out bonds that are over about a tenth longer. The barrier is the saddle's energy over the lowest form's, which needn't lie beside it, and leaves out the defect's formation. The migration dipole is the saddle's less the mean over the lowest form's orientations, and a positive migration volume means that pressure raises the barrier. Under biaxial strain the crystal is a film on the named plane with a free face, and under uniaxial stress a bar along the named direction with free sides, both by linear elasticity. Slopes are for the printed orientation under each equivalent plane or direction. The series takes at each sign the one that lowers the energy most, as if the defect could turn, and does so for the form and the saddle separately, so it gives the easiest copy of this hop, which needn't be enough for long-range travel. The barrier's slopes hold only while a strain splits the lowest form's orientations by less than kT.", "notes": ["This charge needn't be the stable one at a given Fermi level."], "host_crystal": {"space_group": "Fd-3m", "a_b_c_Å": {"r²SCAN": [5.444, 5.444, 5.444], "HSE06": [5.439, 5.439, 5.439], "PBEsol": [5.432, 5.432, 5.432]}, "volume_per_atom_Å3": {"r²SCAN": 20.17, "HSE06": 20.11, "PBEsol": 20.04}, "bulk_modulus_GPa": {"r²SCAN": 97, "HSE06": 98, "PBEsol": 94}, "elastic_constants_in_r²SCAN_GPa": {"C11": 168, "C12": 61, "C44": 81}, "band_gap_eV": {"r²SCAN": 0.77, "HSE06": 1.14, "PBEsol": 0.47}, "gap_under_pressure_meV_per_GPa": {"r²SCAN": -17.7, "HSE06": -17.8, "PBEsol": -18.8}}, "lowest_form": {"charge": 0, "net_spin_μB": 0, "structure_in_r²SCAN": {"point_group_within_0.04_Å": "-43m", "in_words": "One Pd lies between the sites, with 4 Si at 2.46 Å and 6 Si at 2.74 to 2.75 Å.", "nearest_atoms_Å": ["Pd 0.00 0.00 0.00", "Si -1.42 -1.42 1.42", "Si 1.42 1.42 1.42", "Si 1.42 -1.42 -1.42", "Si -1.42 1.42 -1.42", "Si 0.00 0.00 -2.74", "Si 2.74 0.00 0.00", "Si -2.74 0.00 0.00", "Si 0.00 2.74 0.00", "Si 0.00 0.00 2.75", "Si 0.00 -2.75 0.00"]}, "Bader_charges_and_volumes_in_r²SCAN": "Pd -0.41 e and 17.3 Å³", "elastic_dipole_eV": {"r²SCAN": [4.7, 4.7, 4.7, 0.0, 0.0, 0.0], "HSE06": [4.9, 4.9, 4.9, 0.0, 0.0, 0.0], "PBEsol": [4.2, 4.2, 4.2, 0.0, 0.0, 0.0]}, "relaxation_volume_Å3": {"r²SCAN": 7.8, "HSE06": 8.0, "PBEsol": 7.2}}, "saddle": {"charge": 0, "net_spin_μB": 0, "structure_in_r²SCAN": {"point_group_within_0.04_Å": "-3m", "in_words": "One Pd lies between the sites, with 6 Si at 2.39 Å.", "nearest_atoms_Å": ["Pd 0.00 0.00 0.00", "Si -2.16 -0.72 -0.72", "Si 0.72 2.16 -0.72", "Si -0.72 0.72 -2.16", "Si 0.72 -0.72 2.16", "Si -0.72 -2.16 0.72", "Si 2.16 0.72 0.72"]}, "elastic_dipole_eV": {"r²SCAN": [7.9, 7.9, 7.9, -0.8, 0.8, 0.8], "HSE06": [7.8, 7.8, 7.8, -0.9, 0.9, 0.9], "PBEsol": [7.2, 7.2, 7.2, -0.8, 0.8, 0.8]}, "relaxation_volume_Å3": {"r²SCAN": 13.0, "HSE06": 12.8, "PBEsol": 12.3}}, "hop": {"largest_moves_between_its_ends": "Pd by (-1.3, 1.4, 1.4) Å", "barrier_eV": {"r²SCAN": 0.14, "HSE06": 0.15, "PBEsol": 0.22}, "migration_dipole_eV": {"r²SCAN": [3.2, 3.2, 3.2, -0.8, 0.8, 0.8], "HSE06": [2.9, 2.9, 2.9, -0.9, 0.9, 0.9], "PBEsol": [3.0, 3.0, 3.0, -0.8, 0.8, 0.8]}, "migration_volume_Å3": {"r²SCAN": 5.3, "HSE06": 4.8, "PBEsol": 5.2}, "slopes_of_the_barrier": {"meV_per_%_of_biaxial_strain": {"(0 0 1), (0 1 0), (1 0 0)": {"r²SCAN": -40, "HSE06": -37, "PBEsol": -36}}, "meV_per_%_of_strain_under_uniaxial_stress": {"[1 1 0], [1 0 1], [0 1 -1]": {"r²SCAN": -28, "HSE06": -27, "PBEsol": -26}, "[1 -1 0], [1 0 -1], [0 1 1]": {"r²SCAN": -10, "HSE06": -7, "PBEsol": -8}}}, "classical_rates_with_an_assumed_prefactor_of_1e13_per_s": {"at_400_°C": "A method's barrier is under 3 kT, so such a rate doesn't apply.", "at_1000_°C": "A method's barrier is under 3 kT, so such a rate doesn't apply."}}, "agreement_of_the_methods": "Each of the defect's volumes and slopes has 3 methods. Of the 6 that aren't close to zero, they agree on every sign, and their range is a median 9% of the largest size.", "series_in_r²SCAN": {"hydrostatic_pressure": {"volume_change_%": [-1.5, 0.0, 1.5], "pressure_GPa": [1.5, 0.0, -1.4], "lowest_form": {"change_in_formation_energy_meV": [72, 0, -68], "mean_distance_from_Pd_to_its_10_nearest_Si_Å": [2.619, 2.63, 2.641]}, "saddle": {"change_in_formation_energy_meV": [121, 0, -115], "mean_distance_from_Pd_to_its_6_nearest_Si_Å": [2.385, 2.393, 2.401]}, "barrier_eV": [0.19, 0.141, 0.094]}, "biaxial_strain_on_(0 0 1)_unless_another_is_named": {"strain_%": [-2.0, -1.0, 0.0, 1.0, 2.0], "stress_GPa": [-3.91, -1.9, 0.0, 1.78, 3.46], "volume_change_per_unit_strain": 1.27, "lowest_form": {"change_in_formation_energy_meV": [114, 58, 0, -61, -124], "mean_distance_from_Pd_to_its_10_nearest_Si_Å": [2.611, 2.621, 2.63, 2.64, 2.649]}, "saddle": {"change_in_formation_energy_meV": [207, 102, 0, -98, -191], "mean_distance_from_Pd_to_its_6_nearest_Si_Å": [2.38, 2.387, 2.393, 2.4, 2.407]}, "barrier_eV": [0.234, 0.184, 0.141, 0.104, 0.074]}, "uniaxial_stress_along_[1 1 0]_unless_another_is_named": {"strain_%": [-1.0, 0.0, 1.0], "stress_GPa": [-1.76, 0.0, 1.69], "volume_change_per_unit_strain": 0.59, "lowest_form": {"change_in_formation_energy_meV": [24, 0, -31], "mean_distance_from_Pd_to_its_10_nearest_Si_Å": [2.627, 2.63, 2.636]}, "saddle": {"direction": ["[1 -1 0]", null, "[1 1 0]"], "change_in_formation_energy_meV": [37, 0, -54], "mean_distance_from_Pd_to_its_6_nearest_Si_Å": [2.392, 2.393, 2.399]}, "barrier_eV": [0.154, 0.141, 0.118]}}, "run_times": ["r²SCAN relaxation and search for lower states of the perfect supercell, in the DFT code (256 atoms): 158 s on 16 vCPUs (AMD EPYC).", "r²SCAN relaxation and search for lower states, in the DFT code (257 atoms): 383 s on 16 vCPUs (AMD EPYC).", "r²SCAN relaxations and searches for lower states under strain of the perfect supercell, in the DFT code, 4 runs (256 atoms): 170 to 331 s each on 16 vCPUs (AMD EPYC).", "r²SCAN relaxations and searches for lower states under strain, in the DFT code (257 atoms): 2,306 s on 16 vCPUs (AMD EPYC).", "r²SCAN saddle search and search for lower states, in the DFT code (257 atoms): 682 s on 16 vCPUs (AMD EPYC).", "r²SCAN saddle searches and searches for lower states under strain, in the DFT code (257 atoms): 1,909 s on 16 vCPUs (AMD EPYC).", "HSE06 relaxation and search for lower states of the perfect supercell, in the DFT code (256 atoms): 30 s on one H200.", "HSE06 relaxation and search for lower states, in the DFT code (257 atoms): 36 s on one H200.", "HSE06 saddle search and search for lower states, in the DFT code (257 atoms): 45 s on one H200.", "PBEsol relaxation and search for lower states of the perfect supercell, in the DFT code (256 atoms): 60 s on 16 vCPUs (AMD EPYC).", "PBEsol relaxation and search for lower states, in the DFT code (257 atoms): 131 s on 16 vCPUs (AMD EPYC).", "PBEsol saddle search and search for lower states, in the DFT code (257 atoms): 161 s on 16 vCPUs (AMD EPYC)."]}